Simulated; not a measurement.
{"formula": "CsInTe2", "space_group": "C2/c", "property": "relaxed structure and ground state", "method": {"name": "SCAN", "program": "VASP 6.6.1", "in_general": "The crystal is relaxed with density functional theory in VASP, a plane-wave PAW code, using SCAN, a meta-GGA functional, with spin. DFT starts from a learned potential's guess (PET-MAD or PET-OMat) where that lies near the starting structure, and from the starting structure too where the guess goes far. A few collinear magnetic orders are tried wherever a moment survives, and the relaxation keeps the starting symmetry unless such an order lowers it. All this is at 0 K, for perfectly ordered crystals, without zero-point energy, spin–orbit coupling, a Hubbard U or long-range dispersion forces. VASP gives the energies, forces and stresses, and our own optimiser moves the atoms and the cell, with the stress corrected for the finite cutoff.", "caveats": ["Spin–orbit coupling, which is left out, may narrow this gap. In our tests on 257 tellurides, pooled over methods from PBE and r²SCAN to hybrids and G₀W₀, it took 0.2 eV off the gap in the median, and up to 0.6."]}, "values": {"volume_Å3_per_atom": 43.94, "density_g_per_cm3": 4.75, "formation_energy_eV_per_atom": -0.867, "band_gap_eV": 1.77, "least_direct_gap_eV": 1.77, "magnetic_order": "none"}, "structure": {"cell": {"a": 12.491, "b": 12.49, "c": 18.284, "beta": 99.66}, "sites": [["Cs", "8f", 0.0352, 0.186, 0.3976], ["Cs", "8f", 0.2161, 0.4362, 0.1121], ["In", "8f", 0.1033, 0.1885, 0.6655], ["In", "8f", 0.1456, 0.4379, 0.8324], ["Te", "4e", 0, 0.4206, 0.25], ["Te", "4e", 0, 0.9518, 0.25], ["Te", "8f", 0.0456, 0.3141, 0.9294], ["Te", "8f", 0.2057, 0.0618, 0.5702], ["Te", "8f", 0.2347, 0.187, 0.2512]], "relaxed_in": "SCAN", "starting_structure": "a measured one from the Crystallography Open Database", "before_relaxation": {"space_group": "C2/c", "cell": {"a": 12.355, "b": 12.362, "c": 18.105, "beta": 99.89}, "sites": [["Cs", "8f", 0.0361, 0.1874, 0.3966], ["Cs", "8f", 0.2154, 0.4372, 0.1108], ["In", "8f", 0.1031, 0.1877, 0.6654], ["In", "8f", 0.1458, 0.4369, 0.8336], ["Te", "4e", 0, 0.4222, 0.25], ["Te", "4e", 0, 0.9527, 0.25], ["Te", "8f", 0.0461, 0.3127, 0.9304], ["Te", "8f", 0.2049, 0.0614, 0.5698], ["Te", "8f", 0.235, 0.1878, 0.2507]]}}, "measured": ["Measured at an unlisted temperature: a = 12.355 Å, b = 12.362 Å, c = 18.105 Å and β = 99.89° (Lin et al., Inorganic Chemistry, 2013; COD 4336326). The relaxed volume is 3.2% larger. In the measured cell, the relaxed fractional coordinates put every atom within 0.03 Å of its measured place."], "notes_on_the_results": {"notes": ["Relaxed CsInTe₂: space group C2/c, 32 atoms in the primitive cell, 43.94 Å³ per atom, 4.75 g/cm³", "Neighbours: Cs1 has 8 Te at 3.83 to 4.48 Å and 2 Cs at 4.41 and 4.43 Å. Cs2 has 8 Te at 3.95 to 4.49 Å and 2 Cs at 4.41 and 4.43 Å. In1 and In2 have 4 Te at 2.79 to 2.82 Å [InTe₄ tetrahedron, angles 103 to 115°]. Te1, Te2 and Te5 have 2 In at 2.79 Å (101 to 102° apart) and 4 Cs at 3.95 to 4.00 Å. Te3 has 2 In at 2.80 Å (104° apart) and 4 Cs (2 at 3.83 to 3.95 and 2 at 4.47 to 4.49 Å). Te4 has 2 In at 2.81 and 2.82 Å (104° apart) and 4 Cs at 3.83 to 4.48 Å.", "Formation energy: −0.867 eV per atom, from bcc Cs (space group Im-3m), tetragonal In (space group I4/mmm) and trigonal Te (space group P3_121).", "Magnetism: no moments survive from a start with parallel spins.", "Band gap (SCAN): 1.77 eV, direct, at Γ. Spin–orbit coupling, which is left out, may narrow this gap. In our tests on 257 tellurides, pooled over methods from PBE and r²SCAN to hybrids and G₀W₀, it took 0.2 eV off the gap in the median, and up to 0.6."]}, "run_times": {"this_calculation": ["The learned potential PET-MAD, first guess at the structure, which DFT may not use (32 atoms): 13 s on 4 vCPUs (AMD EPYC).", "VASP, SCAN single point (32 atoms, 4 k-points, spin-polarised, light settings): 8.2 min on 16 vCPUs (AMD EPYC).", "The learned potential PET-OMat, finite-difference Hessian to precondition DFT's relaxation, 2 runs (32 atoms): 11 to 15 s each on 4 vCPUs.", "VASP, SCAN relaxation (32 atoms, 4 k-points, 7 steps): 36 min on 16 vCPUs (Intel Xeon).", "VASP, SCAN relaxation (32 atoms, 18 k-points, 3 steps): 39 min on 32 vCPUs (AMD EPYC).", "VASP, SCAN single point with band energies (32 atoms, 9 k-points, bands at 94 k-points): 1.8 h on 16 vCPUs (AMD EPYC).", "Together these used 61 vCPU-hours."]}}